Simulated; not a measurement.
{"series": "Permittivity and gap: rutile TiO₂ with 1 Mg for Ti and 1 O vacancy in 8 formula units, in the lowest arrangement found, as a (hkl) film at +2% biaxial strain", "what_changes": "the film's plane", "about": "These values are gathered from the members' own records, and the series may have further members that aren't given here. A pair of members is compared in the methods that have both. The methods disagree on it if two put it in opposite orders, each by more than any stated margin, and it's otherwise too close to tell if one is within that margin. Signs are counted likewise. A percentage is null where the mean size is within the margin. Agreement between methods doesn't show that they're right.", "quantities": [{"quantity": "1000 over the static permittivity normal to the film", "methods_and_checks": ["DFT in VASP at 0 K, in small ordered cells, from structures that the learned potential PET-MAD proposed. Each functional has its own relaxations. A ferroelectric cell's permittivity is that of one frozen domain. So a dopant or strain that makes it more polar can lower it here, and yet raise it at room temperature, by bringing the Curie point nearer. No such permittivity has a check against measurements. Of the checks against measurements that bear on such cells, r²SCAN+rVV10 passed 1 and missed 4, as the members' records say. It missed the check of changes with doping and alloying. A doped cell is one arrangement in one shape of cell, either of which can decide the sign of a change. Undoped rutile TiO₂ is much too soft here. Its permittivity in r²SCAN+rVV10 is about 270 along a and 440 along c, against a measured 90 and 167 at room temperature, and 115 and 251 at 4 K (Samara and Peercy). So it probably turns polar too readily with strain or dopants. In PBEsol even the stress-free crystal distorts, by its vibration at (½, ½, ¼), which the real one doesn't."], "members": [{"member": "(001)", "note": "By formal charges, its ions' shifts give a polarisation in µC/cm² of 13 in r²SCAN+rVV10, 14.1 in PBEsol and 14.8 in the LDA. Its own record lists a doubt.", "r²SCAN+rVV10": 8.7, "PBEsol": 6.1, "LDA": 9.3}, {"member": "(110)", "note": "By formal charges, its ions' shifts give a polarisation in µC/cm² of 13.6 in r²SCAN+rVV10, 14.1 in PBEsol and 16.8 in the LDA. Its own record lists a doubt.", "r²SCAN+rVV10": 20.3, "PBEsol": 19.9, "LDA": 21.5}], "agreement": {"margin": 0.4, "all methods": {"on_each_member's_sign": {"agree": 2, "disagree": 0}, "on_each_pair's_order": {"agree": 1, "disagree": 0}}, "PBEsol against r²SCAN+rVV10": {"on_each_member's_sign": {"agree": 2, "disagree": 0}, "on_each_pair's_order": {"agree": 1, "disagree": 0}, "mean_difference": -1.5, "mean_absolute_difference_as_percent_of_the_mean_size": 10.3, "mean_absolute_difference_in_changes_between_members_as_percent_of_their_mean_size": 19.0}, "LDA against r²SCAN+rVV10": {"on_each_member's_sign": {"agree": 2, "disagree": 0}, "on_each_pair's_order": {"agree": 1, "disagree": 0}, "mean_difference": 0.9, "mean_absolute_difference_as_percent_of_the_mean_size": 6.2, "mean_absolute_difference_in_changes_between_members_as_percent_of_their_mean_size": 5.2}}}, {"quantity": "1000 over the mean static permittivity", "methods_and_checks": ["DFT in VASP at 0 K, in small ordered cells, from structures that the learned potential PET-MAD proposed. Each functional has its own relaxations. A ferroelectric cell's permittivity is that of one frozen domain. So a dopant or strain that makes it more polar can lower it here, and yet raise it at room temperature, by bringing the Curie point nearer. No such permittivity has a check against measurements. Of the checks against measurements that bear on such cells, r²SCAN+rVV10 passed 1 and missed 4, as the members' records say. It missed the check of changes with doping and alloying. A doped cell is one arrangement in one shape of cell, either of which can decide the sign of a change. Undoped rutile TiO₂ is much too soft here. Its permittivity in r²SCAN+rVV10 is about 270 along a and 440 along c, against a measured 90 and 167 at room temperature, and 115 and 251 at 4 K (Samara and Peercy). So it probably turns polar too readily with strain or dopants. In PBEsol even the stress-free crystal distorts, by its vibration at (½, ½, ¼), which the real one doesn't."], "members": [{"member": "(001)", "note": "By formal charges, its ions' shifts give a polarisation in µC/cm² of 13 in r²SCAN+rVV10, 14.1 in PBEsol and 14.8 in the LDA. Its own record lists a doubt.", "r²SCAN+rVV10": 10.4, "PBEsol": 8.6, "LDA": 12.0}, {"member": "(110)", "note": "By formal charges, its ions' shifts give a polarisation in µC/cm² of 13.6 in r²SCAN+rVV10, 14.1 in PBEsol and 16.8 in the LDA. Its own record lists a doubt.", "r²SCAN+rVV10": 9.3, "PBEsol": 8.9, "LDA": 4.2}], "agreement": {"margin": 0.3, "all methods": {"on_each_member's_sign": {"agree": 2, "disagree": 0}, "on_each_pair's_order": {"agree": 0, "disagree": 0, "too_close_to_tell": 1}}, "PBEsol against r²SCAN+rVV10": {"on_each_member's_sign": {"agree": 2, "disagree": 0}, "on_each_pair's_order": {"agree": 0, "disagree": 0, "too_close_to_tell": 1}, "mean_difference": -1.1, "mean_absolute_difference_as_percent_of_the_mean_size": 11.2, "mean_absolute_difference_in_changes_between_members_as_percent_of_their_mean_size": 127.3}, "LDA against r²SCAN+rVV10": {"on_each_member's_sign": {"agree": 2, "disagree": 0}, "on_each_pair's_order": {"agree": 1, "disagree": 0}, "mean_difference": -1.75, "mean_absolute_difference_as_percent_of_the_mean_size": 34.0, "mean_absolute_difference_in_changes_between_members_as_percent_of_their_mean_size": 609.1}}}, {"quantity": "the permittivity between fields of ±1 MV/cm normal to the film", "methods_and_checks": ["DFT in VASP at 0 K, in small ordered cells, from structures that the learned potential PET-MAD proposed. Each functional has its own relaxations. Of the checks against measurements that bear on such cells, r²SCAN+rVV10 passed none and missed 1, as the members' records say. A doped cell is one arrangement in one shape of cell, either of which can decide the sign of a change."], "members": [{"member": "(001)", "note": "Its own record lists a doubt.", "r²SCAN+rVV10": 109.0, "PBEsol": 144.0, "LDA": 100.0}, {"member": "(110)", "note": "Its own record lists a doubt.", "r²SCAN+rVV10": 49.0, "PBEsol": 49.9, "LDA": 46.2}], "agreement": {"margin": 3.0, "all methods": {"on_each_member's_sign": {"agree": 2, "disagree": 0}, "on_each_pair's_order": {"agree": 1, "disagree": 0}}, "PBEsol against r²SCAN+rVV10": {"on_each_member's_sign": {"agree": 2, "disagree": 0}, "on_each_pair's_order": {"agree": 1, "disagree": 0}, "mean_difference": 17.9, "mean_absolute_difference_as_percent_of_the_mean_size": 22.7, "mean_absolute_difference_in_changes_between_members_as_percent_of_their_mean_size": 56.8}, "LDA against r²SCAN+rVV10": {"on_each_member's_sign": {"agree": 2, "disagree": 0}, "on_each_pair's_order": {"agree": 1, "disagree": 0}, "mean_difference": -5.9, "mean_absolute_difference_as_percent_of_the_mean_size": 7.5, "mean_absolute_difference_in_changes_between_members_as_percent_of_their_mean_size": 10.3}}}, {"quantity": "the gap, in eV", "methods_and_checks": ["DFT in VASP at 0 K, in small ordered cells, from structures that the learned potential PET-MAD proposed. Each functional has its own relaxations, but for the hybrids and any G₀W₀, which are on the r²SCAN+rVV10 structures. Of the checks against measurements that bear on such cells, HSE06 passed 1 and missed none, as the members' records say. A doped cell is one arrangement in one shape of cell, either of which can decide the sign of a change."], "members": [{"member": "(001)", "note": "Its own record lists a doubt.", "r²SCAN+rVV10": 2.63, "PBEsol": 2.28, "LDA": 2.24, "HSE06": 3.84, "dielectric-dependent hybrid": 3.76}, {"member": "(110)", "note": "Its own record lists a doubt.", "r²SCAN+rVV10": 2.6, "PBEsol": 2.25, "LDA": 2.19, "HSE06": 3.81, "dielectric-dependent hybrid": 3.72}], "agreement": {"margin": 0.02, "all methods": {"on_each_member's_sign": {"agree": 2, "disagree": 0}, "on_each_pair's_order": {"agree": 1, "disagree": 0}}, "PBEsol against r²SCAN+rVV10": {"on_each_member's_sign": {"agree": 2, "disagree": 0}, "on_each_pair's_order": {"agree": 1, "disagree": 0}, "mean_difference": -0.35, "mean_absolute_difference_as_percent_of_the_mean_size": 13.4, "mean_absolute_difference_in_changes_between_members_as_percent_of_their_mean_size": 0.0}, "LDA against r²SCAN+rVV10": {"on_each_member's_sign": {"agree": 2, "disagree": 0}, "on_each_pair's_order": {"agree": 1, "disagree": 0}, "mean_difference": -0.4, "mean_absolute_difference_as_percent_of_the_mean_size": 15.3, "mean_absolute_difference_in_changes_between_members_as_percent_of_their_mean_size": 66.7}, "HSE06 against r²SCAN+rVV10": {"on_each_member's_sign": {"agree": 2, "disagree": 0}, "on_each_pair's_order": {"agree": 1, "disagree": 0}, "mean_difference": 1.21, "mean_absolute_difference_as_percent_of_the_mean_size": 46.3, "mean_absolute_difference_in_changes_between_members_as_percent_of_their_mean_size": 0.0}, "dielectric-dependent hybrid against r²SCAN+rVV10": {"on_each_member's_sign": {"agree": 2, "disagree": 0}, "on_each_pair's_order": {"agree": 1, "disagree": 0}, "mean_difference": 1.12, "mean_absolute_difference_as_percent_of_the_mean_size": 43.0, "mean_absolute_difference_in_changes_between_members_as_percent_of_their_mean_size": 33.3}}}]}